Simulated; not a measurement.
{"formula": "C14H13NO6Zn", "space_group": "P-1", "property": "electric field gradients and quadrupole couplings", "method": {"name": "r²SCAN+rVV10", "program": "dft", "known_error": "In our tests on 74 crystals, 83 quadrupole couplings of various elements lay typically 10% from the measured ones, and within 25% four times in five, though small ones can be far off."}, "notes": ["The gradients are for atoms at rest. Vzz is the tensor's principal value of largest size. A coupling is the size of eQVzz/h, for the isotope's tabulated quadrupole moment Q (Stone, IAEA, INDC(NDS)-0833, 2021). A site's number counts its element's sites in the structure's order.", "Our tests had no ²H, and no ¹⁴N in a molecule. Where water or a CH₃, NH₃ or NH₄ group turns, a measured coupling is an average, and can be far smaller.", "The remaining notes are on the crystal's structure and ground state.", "The gap in r²SCAN+rVV10 is typically 20 to 30% too narrow, by our tests."], "caution": "Some of these results are doubtful; see the notes after them.", "values": {"sites": {"N": {"Vzz_1e21_V_per_m2": -5.31, "asymmetry": 0.11, "Vzz_axis": "at 58° to its shortest bond (to C)", "isotope": "14N", "quadrupole_coupling_size_MHz": 2.63, "highest_NQR_line_MHz": 2.04}, "H1": {"Vzz_1e21_V_per_m2": 2.89, "asymmetry": 0.08, "isotope": "2H", "quadrupole_coupling_size_MHz": 0.2, "highest_NQR_line_MHz": 0.154}, "H2": {"Vzz_1e21_V_per_m2": 2.98, "asymmetry": 0.13, "isotope": "2H", "quadrupole_coupling_size_MHz": 0.206, "highest_NQR_line_MHz": 0.162}, "H3": {"Vzz_1e21_V_per_m2": 2.75, "asymmetry": 0.02, "isotope": "2H", "quadrupole_coupling_size_MHz": 0.19, "highest_NQR_line_MHz": 0.144}, "H4": {"Vzz_1e21_V_per_m2": 2.82, "asymmetry": 0.04, "isotope": "2H", "quadrupole_coupling_size_MHz": 0.195, "highest_NQR_line_MHz": 0.148}, "H5": {"Vzz_1e21_V_per_m2": 2.76, "asymmetry": 0.05, "isotope": "2H", "quadrupole_coupling_size_MHz": 0.191, "highest_NQR_line_MHz": 0.145}, "H6": {"Vzz_1e21_V_per_m2": 3.07, "asymmetry": 0.13, "isotope": "2H", "quadrupole_coupling_size_MHz": 0.212, "highest_NQR_line_MHz": 0.166}, "H7": {"Vzz_1e21_V_per_m2": 2.82, "asymmetry": 0.1, "isotope": "2H", "quadrupole_coupling_size_MHz": 0.195, "highest_NQR_line_MHz": 0.151}, "H8": {"Vzz_1e21_V_per_m2": 2.86, "asymmetry": 0.08, "isotope": "2H", "quadrupole_coupling_size_MHz": 0.197, "highest_NQR_line_MHz": 0.152}, "H9": {"Vzz_1e21_V_per_m2": 2.75, "asymmetry": 0.05, "isotope": "2H", "quadrupole_coupling_size_MHz": 0.19, "highest_NQR_line_MHz": 0.145}, "H10": {"Vzz_1e21_V_per_m2": 4.45, "asymmetry": 0.09, "isotope": "2H", "quadrupole_coupling_size_MHz": 0.308, "highest_NQR_line_MHz": 0.237}, "H11": {"Vzz_1e21_V_per_m2": 2.82, "asymmetry": 0.03, "isotope": "2H", "quadrupole_coupling_size_MHz": 0.195, "highest_NQR_line_MHz": 0.148}, "H12": {"Vzz_1e21_V_per_m2": 2.85, "asymmetry": 0.05, "isotope": "2H", "quadrupole_coupling_size_MHz": 0.197, "highest_NQR_line_MHz": 0.15}, "H13": {"Vzz_1e21_V_per_m2": 3.15, "asymmetry": 0.14, "isotope": "2H", "quadrupole_coupling_size_MHz": 0.218, "highest_NQR_line_MHz": 0.171}, "Zn": {"Vzz_1e21_V_per_m2": -3.26, "asymmetry": 0.88, "isotope": "67Zn", "quadrupole_coupling_size_MHz": 9.63, "highest_NQR_line_MHz": 2.6}, "C1": {"Vzz_1e21_V_per_m2": 2.56, "asymmetry": 0.12}, "C2": {"Vzz_1e21_V_per_m2": 1.02, "asymmetry": 0.16}, "C3": {"Vzz_1e21_V_per_m2": 3.21, "asymmetry": 0.79}, "C4": {"Vzz_1e21_V_per_m2": 3.4, "asymmetry": 0.89}, "C5": {"Vzz_1e21_V_per_m2": 3.67, "asymmetry": 0.26}, "C6": {"Vzz_1e21_V_per_m2": 2.35, "asymmetry": 0.08}, "C7": {"Vzz_1e21_V_per_m2": 2.46, "asymmetry": 0.46}, "C8": {"Vzz_1e21_V_per_m2": 3.56, "asymmetry": 0.11}, "C9": {"Vzz_1e21_V_per_m2": 3.73, "asymmetry": 0.44}, "C10": {"Vzz_1e21_V_per_m2": 3.24, "asymmetry": 0.04}, "C11": {"Vzz_1e21_V_per_m2": 3.66, "asymmetry": 0.08}, "C12": {"Vzz_1e21_V_per_m2": 2.46, "asymmetry": 0.44}, "C13": {"Vzz_1e21_V_per_m2": 3.59, "asymmetry": 0.39}, "C14": {"Vzz_1e21_V_per_m2": 2.69, "asymmetry": 0.33}, "O1": {"Vzz_1e21_V_per_m2": -11.8, "asymmetry": 0.71, "isotope": "17O", "quadrupole_coupling_size_MHz": 7.32, "highest_NQR_line_MHz": 2.03}, "O2": {"Vzz_1e21_V_per_m2": -13.1, "asymmetry": 0.35, "isotope": "17O", "quadrupole_coupling_size_MHz": 8.13, "highest_NQR_line_MHz": 2.38}, "O3": {"Vzz_1e21_V_per_m2": -14.0, "asymmetry": 0.91, "isotope": "17O", "quadrupole_coupling_size_MHz": 8.69, "highest_NQR_line_MHz": 2.33}, "O4": {"Vzz_1e21_V_per_m2": 11.1, "asymmetry": 0.88, "isotope": "17O", "quadrupole_coupling_size_MHz": 6.85, "highest_NQR_line_MHz": 1.85}, "O5": {"Vzz_1e21_V_per_m2": 10.5, "asymmetry": 0.85, "isotope": "17O", "quadrupole_coupling_size_MHz": 6.51, "highest_NQR_line_MHz": 1.76}, "O6": {"Vzz_1e21_V_per_m2": -14.0, "asymmetry": 0.34, "isotope": "17O", "quadrupole_coupling_size_MHz": 8.69, "highest_NQR_line_MHz": 2.55}}}, "structure": {"cell": {"a": 8.028, "b": 9.517, "c": 10.097, "alpha": 105.7, "beta": 97.19, "gamma": 114.62}, "sites": [["N", "2i", 0.1128, 0.2411, 0.2788], ["H", "2i", 0.0003, 0.3742, 0.0226], ["H", "2i", -0.0404, 0.3314, 0.5388], ["H", "2i", 0.067, 1.0075, 0.6054], ["H", "2i", 0.1068, 0.1598, 0.7692], ["H", "2i", 0.128, 0.9897, 0.3355], ["H", "2i", 0.1085, 0.3691, 0.6768], ["H", "2i", 0.2328, 0.4659, 0.2511], ["H", "2i", 0.2717, 0.1057, 0.9413], ["H", "2i", 0.2975, 0.6916, 0.081], ["H", "2i", 0.2916, 0.6083, 0.84], ["H", "2i", 0.3029, 0.9185, 0.5364], ["H", "2i", 0.3774, 0.1883, 0.1706], ["H", "2i", 0.3476, 0.4703, 0.8352], ["Zn", "2i", 0.2785, 0.3435, 0.4832], ["C", "2i", 0.0154, 0.7112, 0.9217], ["C", "2i", 0.0168, 0.0308, 0.7006], ["C", "2i", 0.0222, 0.9193, 0.7777], ["C", "2i", 0.1172, 0.3408, 0.2056], ["C", "2i", 0.165, 0.8735, 0.9771], ["C", "2i", 0.1625, 0.9776, 0.9035], ["C", "2i", 0.3156, 0.9319, 0.1085], ["C", "2i", 0.363, 0.821, 0.1488], ["C", "2i", 0.3557, 0.6699, 0.5799], ["C", "2i", 0.4127, 0.0991, 0.1966], ["C", "2i", 0.4073, 0.9596, 0.6361], ["C", "2i", 0.4505, 0.847, 0.6764], ["C", "2i", 0.4457, 0.2475, 0.6896], ["C", "2i", 0.5008, 0.8747, 0.2755], ["O", "2i", 0.0554, 0.3004, 0.574], ["O", "2i", 0.2028, 0.6092, 0.4879], ["O", "2i", 0.2447, 0.5, 0.8466], ["O", "2i", 0.3645, 0.2078, 0.5583], ["O", "2i", 0.4408, 0.5847, 0.5976], ["O", "2i", 0.5182, 0.6248, 0.2106]], "relaxed_in": "r²SCAN+rVV10", "starting_structure": "a measured one from the Crystallography Open Database"}, "ground_state": {"method": "r²SCAN+rVV10", "program": "dft", "energy_above_hull_meV_per_atom": 145, "magnetic_order": "none"}, "notes_on_the_results": {"notes": ["By Löwdin's projections, N's p orbital along the axis of Vzz holds 1.57 electrons, and the two across it 1.22 each on average. These counts move charge from anions to cations, so they compare only between sites with like neighbours, and to about 0.03 electron. In our tests such counts followed large changes of a gradient, but not always those of about 10%.", "Where the asymmetry is near 1, Vzz's sign and axis say little.", "The remaining notes are on the crystal's structure and ground state.", "The crystal's relaxation moved far from the starting structure.", "Its volume ends 7% smaller than in the measured structure from which it began. The calculation leaves out thermal and zero-point expansion."]}, "run_times": {"this_property": ["r²SCAN+rVV10 single point with electric field gradients (70 atoms, 72 k-points): 40 s on 16 vCPUs (AMD EPYC).", "r²SCAN+rVV10 single point (70 atoms, 72 k-points): 66 s on 16 vCPUs (AMD EPYC).", "Together these used 28 vCPU-minutes."]}}